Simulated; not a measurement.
{"formula": "NbNi6Cu5", "space_group": "P2/m", "property": "optical response and colour of a metal", "method": {"name": "r²SCAN", "program": "dft", "known_error": "In our tests on 21 metals, its reflectance near 633 nm missed the measured one by 4 percentage points in the median, but by 19 to 28 in copper, TiN and AuAl₂, and in an earlier test by 38 in VN."}, "notes": ["The spectrum is that of independent particles, without local fields or spin–orbit coupling. The free electrons' damping isn't calculated, but taken as 0.1 eV. The transitions between bands are smeared by 0.1 eV, and their lifetimes, which would smooth peaks and dips, are left out.", "A reflectance is a flat surface's at normal incidence, and the colour is that of its mirror reflection in daylight. They and ε are means over polarisations. The film is free-standing and has that mean ε, and the sunlight is AM1.5G. The sphere is far smaller than the wavelength, and a value for a range is a mean over photon energy.", "r²SCAN puts the filled d bands of Cu too high, so any transitions from them begin too low, in a true metal by some tenths of an eV.", "The lowest plasmon is taken as the first energy at which ε₁ rises through zero with an ε₂ under 2, or under 5 if that zero is sharp. The strongest peak of energy loss can lie far higher. Over 8 eV ε₁ often grazes zero, so the plasmon can be many eV wide, and another zero could have counted. Its energy hasn't been tested against measurement."], "values": {"unscreened_plasma_energy_of_free_electrons_eV": 3.54, "least_unscreened_plasma_energy_over_polarisations_eV": 2.88, "polarisation_of_plasmon_and_onset": "in the direction in which the crystal conducts best", "lowest_plasmon_eV": 11.83, "interband_onset_eV": null, "reflectance_percent": {"450 nm": 58, "550 nm": 65, "633 nm": 67, "650 nm": 68}, "permittivity_at_633_nm": {"ε1": -12, "ε2": 27}, "interband_ε2": {"0.5 eV": 89, "0.75 eV": 72, "1 eV": 55, "1.25 eV": 47, "1.5 eV": 41, "2 eV": 26, "3 eV": 13, "5 eV": 7.1}, "plasmonic_quality_−ε1/ε2_at_633_nm": 0.44, "colour_CIELAB": {"L*": 84, "a*": 0, "b*": 6, "C*": 6}, "sunlight_absorbed_by_an_opaque_piece_percent": 34, "daylight_through_a_10_nm_film_percent": 19, "width_of_hyperbolic_range_eV": 0.0, "absorption_of_a_small_sphere_in_water_um2_per_um3": {"400 to 700 nm": 14, "700 to 1350 nm": 3.3}, "mean_interband_ε2_from_800_to_2500_nm": 60}, "structure": {"cell": {"a": 4.282, "b": 5.205, "c": 6.159, "beta": 94.26}, "sites": [["Nb", "1a", 0, 0, 0], ["Ni", "2j", 0.5, 0.2574, 0], ["Ni", "4o", 0.1538, 0.2531, 0.3356], ["Cu", "1b", 0, 0.5, 0], ["Cu", "2m", 0.3503, 0, 0.6634], ["Cu", "2n", 0.3443, 0.5, 0.6684]], "relaxed_in": "r²SCAN", "starting_structure": "a calculated one from the Alexandria database"}, "ground_state": {"method": "r²SCAN", "program": "dft", "energy_above_hull_meV_per_atom": 81, "magnetic_order": "none"}, "notes_on_the_results": {"notes": ["The free electrons' plasma energy is 3.54 eV (4.5 nearly perpendicular to the bc plane, 2.9 along b and 2.9 at 9° from c). The plasmon is given for light polarised in the direction in which the crystal conducts best. With the transitions between bands, the lowest plasmon lies at 11.83 eV, where that polarisation's ε₁ rises through zero and ε₂, with the free electrons' part, is 1.8.", "For light polarised in the direction in which the crystal conducts best, the ε₂ of the transitions between bands is already over 1 at 0.3 eV, the lowest energy that is looked at, so no onset is given. A clear window, in which it stays under 1 just above the plasmon, is looked for only where the plasmon lies under 5 eV.", "At 633 nm, depending on the polarisation, the reflectance runs from 65 to 69%, a contrast of 4 points.", "The absorption of a small sphere of it in water has no strong, clear peak between 0.5 and 5 eV, but rises to 73 μm² per μm³ by 5 eV. The sphere's plasmon needs ε₁ near −3.5 and a small ε₂.", "From 0.3 eV, the lowest energy that is looked at, to 1.36 eV, ε₁ is negative for one polarisation and positive for another. But to count as hyperbolic it has to be larger in size than ε₂ in both, and no such range is 0.05 eV wide. Within that stretch it comes nearest at 0.48 eV, where ε is −67 + 86i nearly perpendicular to the bc plane and 37 + 99i at 8° from c."]}, "run_times": {"this_property": ["r²SCAN single point with independent-particle optics (12 atoms, 462 k-points, 231-point k-mesh for the optics, 191 bands, k·p interpolation between the k-points): 86 s on 16 vCPUs (Intel Xeon)."]}}